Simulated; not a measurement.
{"formula": "La2AgPdO6", "space_group": "P-1", "property": "band gap and magnetic moments under pressure", "method": {"name": "r²SCAN, from cells of slightly less and more volume with the shape and atoms relaxed, at 0 K", "program": "dft", "known_error": "In our tests of r²SCAN on nine mostly stiff crystals without moments, the gap's dE/d ln V was on average 1.0 eV from the measured one and its dE/dP 7 meV per GPa, though a soft crystal's error per GPa can be many times that, and those tests say nothing of a magnet's slopes."}, "notes": ["The remaining notes are on the crystal's structure and ground state.", "r²SCAN can choose the wrong magnetic order, or give one to a crystal that really has none."], "caution": "Some of these results are doubtful; see the notes after them.", "structure": {"cell": {"a": 5.66, "b": 6.126, "c": 7.798, "alpha": 90.19, "beta": 90.59, "gamma": 94.18}, "sites": [["Ag", "1a", 0, 0, 0], ["Ag", "1h", 0.5, 0.5, 0.5], ["La", "2i", 0.0101, 0.4295, 0.2493], ["La", "2i", 0.4717, 0.9262, 0.2505], ["Pd", "1b", 0, 0, 0.5], ["Pd", "1e", 0.5, 0.5, 0], ["O", "2i", 0.1129, 0.9587, 0.7419], ["O", "2i", 0.1565, 0.7225, 0.4406], ["O", "2i", 0.2132, 0.6675, 0.0465], ["O", "2i", 0.3088, 0.1766, 0.4515], ["O", "2i", 0.3262, 0.2074, 0.0583], ["O", "2i", 0.3884, 0.451, 0.757]], "relaxed_in": "r²SCAN", "starting_structure": "a guess, made by putting other elements into another crystal's structure, and relaxing or resizing it with learned potentials"}, "values": {"gap_slope_with_pressure_meV_per_GPa": -7.1, "gap_slope_with_log_volume_eV": 1.04, "least_direct_gap_slope_with_log_volume_eV": 0.1, "log_moment_slope_with_log_volume": 0.26, "hydrostatic_bulk_modulus_GPa": 147}, "ground_state": {"method": "r²SCAN", "program": "dft", "energy_above_hull_meV_per_atom": 14, "band_gap_eV": 0.2, "magnetic_order": "ferromagnetic"}, "notes_on_the_results": {"notes": ["With 1% less and more volume (steps of 0.01 in ln V), and the shape and atoms relaxed, in the same magnetic order, the pressure changes by +1.51 and −1.42 GPa, which is a bulk modulus of 147 GPa. Each 1% of volume changes a by 0.42%, b by 0.34% and c by 0.26%, and the angles too.", "The r²SCAN gap changes by −10 meV when squeezed and by +11 meV when stretched, so dE/d ln V is 1.04 eV and dE/dP is −7.1 meV per GPa.", "The least direct gap changes by −1 meV when squeezed and by +1 meV when stretched, so its dE/d ln V is 0.10 eV and its dE/dP is −0.7 meV per GPa.", "The integral of the spin density's size, which is 0.11 μB per atom, changes by −0.25% when squeezed and by +0.26% when stretched, so d ln m/d ln V is 0.26. The net moment doesn't change.", "A slope of under 1 eV in the volume is within the method's error, so even its sign is unsure.", "The remaining notes are on the crystal's structure and ground state.", "The crystal's relaxation began in space group P2_1/c with 20 atoms in the primitive cell, and didn't keep that symmetry.", "Without a U, the gap in r²SCAN of a compound with moments on an open d shell can be several times too narrow."]}, "run_times": {"this_property": ["r²SCAN relaxation in a fixed cell, 11 runs (40 atoms, 80 k-points, spin-polarised): from 65 s (1 step) to 2.9 min (4 steps) on 16 vCPUs (AMD EPYC), summing to 22 min.", "r²SCAN single point, 3 runs (20 atoms, 144 k-points, spin-polarised): 24 to 30 s each on 16 vCPUs (AMD EPYC), summing to 79 s.", "r²SCAN single point with band energies, 3 runs (20 atoms, 144 k-points, spin-polarised): from 52 s (bands at 271 k-points) to 72 s (bands at 264 k-points) on 16 vCPUs (AMD EPYC), summing to 3.0 min.", "Together these used 6.9 vCPU-hours."]}}